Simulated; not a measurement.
{"formula": "Ca3Sc2(SeO3)6", "space_group": "R-3c", "property": "refractive index and optical absorption", "method": {"name": "r²SCAN by independent particles, moved to HSE06's gap, without excitons, local fields, phonons or spin–orbit coupling", "program": "dft", "known_error": "In our tests on 54 crystals with direct gaps over 1.2 eV, it missed the refractive index measured below the gap by 3% on average, while Abbe numbers were about a quarter too high, and absorption near the edge was often only half the measured."}, "notes": ["Local fields, which are strong in a molecule or a molecular ion, would lower the index most along its bonds, and can halve the birefringence.", "The remaining notes are on the crystal's structure and ground state.", "The gap in r²SCAN is typically 20 to 30% too narrow, by our tests."], "structure": {"cell": {"a": 8.612, "c": 40.181}, "sites": [["Ca", "18e", 0.4117, 0, 0.25], ["Sc", "6a", 0, 0, 0.25], ["Sc", "6b", 0, 0, 0], ["Se", "36f", 0.0146, 0.3013, 0.8022], ["O", "36f", 0.0643, 0.232, 0.3925], ["O", "36f", 0.0688, 0.2184, 0.0316], ["O", "36f", 0.1018, 0.2264, 0.2184]], "relaxed_in": "r²SCAN", "starting_structure": "a guess, made by putting other elements into another crystal's structure, and relaxing or resizing it with learned potentials"}, "values": {"refractive_index_at_long_wavelengths": 1.83, "electronic_permittivity": 3.34, "refractive_index_at_589_nm": 1.86, "refractive_index_at_589_nm_by_polarisation": {"across c": 1.9, "along c": 1.78}, "birefringence_at_long_wavelengths": 0.106, "birefringence_at_589_nm": 0.113, "abbe_number": 38, "onset_of_direct_absorption_at_1_per_μm_eV": 5.48, "onset_above_band_gap_eV": 0.1, "onset_of_direct_absorption_at_10_per_μm_eV": 5.64, "direct_absorption_at_589_nm_per_μm": 0, "efficiency_of_an_ideal_solar_cell_0.5_μm_thick_by_direct_absorption_percent": 0.0}, "ground_state": {"method": "r²SCAN", "program": "dft", "energy_above_hull_meV_per_atom": 0, "magnetic_order": "none"}, "notes_on_the_results": {"notes": ["Every transition is moved up by 1.03 eV, which makes the least direct gap 5.38 eV, as in HSE06. That is also its band gap.", "The transition across r²SCAN's least direct gap, at Γ, is forbidden or nearly so: its Kane energy 2|p|²/m is under 0.01 eV. The first transition at that point whose mean Kane energy is 1 eV or more lies 0.57 eV higher.", "The polarisations' onsets lie close together: their spread, from where one reaches 1 per μm to where all do, is 0.03 eV.", "Up to 12 eV, the mean ε₂, smoothed by 0.1 eV, has peaks of 4.5 at 7.6 eV and 3.8 at 11.2 eV.", "The onsets share the error of HSE06's gap. In our tests on crystals other than halides to which it gave 4 to 6 eV, HSE06 missed 14 measured band gaps by 0.4 eV on average, nearly always too narrow, and 28 edges of absorption by as much, either way."]}, "run_times": {"this_property": ["HSE06 single point with band energies (58 atoms, 16 k-points, bands at 2 k-points): 80 s on 32 vCPUs (AMD EPYC).", "r²SCAN single point with independent-particle optics (58 atoms, 25 k-points, 486 bands, k·p interpolation between the k-points): 75 s on 16 vCPUs (AMD EPYC).", "r²SCAN single point with independent-particle optics (58 atoms, 25 k-points, 1 k-point for the optics, 152 empty bands): 39 s on 16 vCPUs (AMD EPYC).", "Together these used 73 vCPU-minutes."]}}